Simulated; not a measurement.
{"material": "amorphous SiO₂/largely crystalline HfO₂ with an oxide layer of 50% Hg and 50% Ta", "family": "dipole layers between amorphous silica and largely crystalline hafnia", "design": {"dopant": "Hg", "codopant": "Ta", "share": 50}, "added_cations_1e14_per_cm2": {"Hg": 3.63, "Ta": 3.63}, "method": "Learned potentials made this structure. NEP89 quenched the two films, and PET-MAD relaxed them, and then, with every mass set to 25 u, melted the middle of the stack at 5000 K, held it at 3200 K for 4.5 ps, cooled it to 1400 K in 9 ps and then to 100 K, and relaxed it. r²SCAN at 500 eV (PAW, Γ point, dipole correction) then relaxed it for up to 12 steps, towards 0.12 eV/Å. Atoms tagged 0 stayed where the potentials put them, and those tagged 2 moved as one body. The undoped stacks' and crystalline oxides' values were calculated beforehand in the DFT code, with the same PAW files. A threshold shift is the vacuum step of a blank, which is the same stack with a layer of HfO₂, less this stack's.", "check_against_measurements": "This method missed its check: for six elements, differences between mean shifts were 0.32 V off, where 0.25 was allowed and predicting no change gives 0.44. That supports a large change's direction, and not its size. The other quantities are unchecked. No measured shift was compared for Hg.", "limits": "There is no silicon channel, gate metal or fixed charge, and the layer was put at the interface by hand. The potentials have no explicit long-range electrostatics. PET-MAD's energies favour large dipoles more than r²SCAN's do, so it probably exaggerates differences between layers. The slab's free faces can set its gap. The melt's height is fixed by an assumed volume for each oxide, which the added thickness mostly repeats.", "note": "This is one small glass. Its step scatters from glass to glass by 0.6 to 1.2 V, depending on the layer, so only the mean of many is a prediction. A state's shares are as the DFT code divides it among the atoms, and another division would give other shares.", "zero_of_the_shifts": "The blank only adds HfO₂ to HfO₂, which should shift nothing, yet its vacuum step lies 0.26 ± 0.05 V from that of the stack with no layer, for an unknown cause. So the zero of these shifts is unsure by about that much, and those from the blank were mostly more negative than the measured ones.", "r2SCAN": {"vacuum_step_hafnia_less_silica_eV": -1.187, "slab_gap_eV": 2.868, "highest_filled_state_shares": {"O": 0.93, "Si": 0.01, "Hf": 0.03, "Ta": 0.01, "Hg": 0.02}, "lowest_empty_state_shares": {"O": 0.46, "Si": 0.01, "Hf": 0.04, "Ta": 0.1, "Hg": 0.39}, "threshold_shift_V": 0.221, "largest_force_left_eV_per_angstrom": 1.76, "dopants": {"Hg": {"effective_coordination_number": 2.08, "oxygen_bond_angstrom": 2.038, "share_of_its_oxygens_on_Si": 0.57, "share_of_its_oxygens_on_Hf": 0.14}, "Ta": {"effective_coordination_number": 5.33, "oxygen_bond_angstrom": 1.969, "share_of_its_oxygens_on_Si": 0.21, "share_of_its_oxygens_on_Hf": 0.58}}, "Si_O_Si_bridges": 43, "oxygens_on_one_Si": 10, "O_O_bonds": 0}, "HSE06_on_that_structure": {"vacuum_step_hafnia_less_silica_eV": -1.275, "slab_gap_eV": 4.049}, "structure_from_the_learned_potentials": {"cell_angstrom": [10.5, 10.5, 29.0], "elements": "O Si Si Si O O O Si O O O O O O O Si O O Si Si O O Si O O Si O O Si O Si O Si O Si O O O Si O O O O O Si Si O O O Si O O O O Si O O Si O O O O O Si O Si O Si Si Si O O O O Hf O O O Hf Hf O Hf O Hf Hf O O Hf O O O O Hf O O O O Hf Hf O O O Hf O O Hf O O O O Hf O Hf Hf O O Hf Hf Hf O O O O O O O O O Hf O O Hf Hf Hf Hf O O O O Hf O O O O O O O Ta Ta Hg O O Hg O O O Hg Ta O Ta O O O O Hg O", "tags": "0001010110010101001110110111000101111000000100001001010101111010110001011212121111122222121211121222222211212221121212112122121111212212112221111111111111111111111111", "positions_angstrom": [[7.743, 0.365, 5.391], [9.655, 6.299, 8.01], [7.18, 1.645, 6.266], [9.842, 7.526, 10.841], [1.966, 5.513, 5.593], [2.226, 3.513, 9.365], [10.245, 7.582, 7.225], [2.019, 9.122, 10.126], [2.067, 0.003, 10.94], [6.762, 8.245, 5.196], [7.498, 1.3, 7.844], [9.282, 10.062, 13.864], [8.402, 5.485, 7.359], [3.628, 8.795, 13.495], [0.429, 5.288, 7.931], [9.576, 0.894, 12.986], [3.124, 0.401, 6.617], [3.268, 7.054, 7.355], [0.836, 6.73, 13.361], [3.723, 3.292, 12.913], [4.717, 6.094, 9.568], [9.973, 4.476, 5.639], [5.21, 5.501, 11.048], [4.907, 6.767, 12.071], [5.882, 6.712, 7.184], [1.424, 4.219, 14.996], [6.669, 9.83, 12.497], [7.171, 10.083, 9.926], [1.796, 0.036, 7.487], [5.55, 1.588, 6.067], [4.544, 6.226, 7.942], [8.606, 8.429, 11.356], [3.195, 3.532, 8.034], [9.318, 6.639, 9.56], [1.685, 1.308, 11.766], [0.698, 0.997, 13.022], [0.726, 2.231, 10.88], [1.057, 1.199, 8.382], [6.973, 10.341, 8.393], [4.412, 6.795, 5.057], [4.245, 4.676, 7.56], [9.366, 8.758, 5.205], [4.045, 2.17, 8.142], [4.306, 4.283, 11.761], [7.913, 9.271, 5.786], [8.308, 4.665, 5.962], [7.144, 5.593, 5.158], [2.264, 9.379, 8.533], [0.266, 3.106, 15.277], [2.872, 6.86, 5.778], [5.365, 10.351, 8.035], [6.723, 4.951, 10.949], [7.734, 9.245, 7.434], [3.159, 8.229, 10.835], [6.051, 6.814, 5.572], [9.824, 3.166, 8.992], [7.751, 3.126, 5.936], [7.83, 9.84, 11.375], [5.164, 7.833, 15.642], [2.349, 6.661, 12.783], [10.318, 6.588, 12.072], [1.903, 3.441, 7.022], [0.628, 5.504, 14.393], [0.908, 4.65, 6.499], [0.554, 8.448, 10.314], [3.554, 7.666, 12.325], [0.64, 10.018, 6.516], [0.274, 8.526, 6.025], [4.538, 0.976, 7.184], [0.813, 2.579, 9.296], [1.712, 7.989, 5.387], [4.911, 2.665, 13.913], [0.819, 9.318, 18.267], [2.214, 5.837, 22.122], [9.907, 2.39, 19.786], [10.187, 2.342, 21.915], [0.748, 2.321, 18.294], [2.215, 9.338, 22.125], [4.624, 2.349, 19.756], [4.701, 5.786, 19.786], [3.343, 9.487, 18.102], [10.002, 5.881, 19.768], [3.51, 0.6, 20.052], [3.68, 9.336, 23.522], [6.345, 0.594, 22.42], [7.46, 2.345, 22.123], [4.932, 5.843, 21.938], [6.345, 7.591, 22.42], [2.613, 7.555, 16.397], [4.975, 0.59, 23.895], [2.228, 4.368, 16.376], [7.791, 4.093, 23.939], [10.047, 9.312, 19.833], [6.062, 3.975, 19.966], [0.796, 4.082, 20.224], [7.457, 9.343, 22.125], [1.606, 10.035, 15.72], [3.68, 2.336, 23.522], [8.937, 2.342, 23.503], [10.229, 7.592, 23.87], [7.789, 0.594, 23.938], [10.186, 5.841, 21.915], [3.679, 5.837, 23.52], [4.932, 9.342, 21.939], [0.843, 7.616, 20.243], [2.062, 0.588, 18.552], [2.532, 7.586, 23.938], [8.516, 9.457, 18.398], [2.532, 4.087, 23.938], [4.976, 7.588, 23.895], [1.1, 0.587, 22.403], [8.307, 3.89, 16.467], [2.148, 7.57, 18.364], [1.1, 4.087, 22.4], [3.507, 4.024, 20.018], [2.532, 0.586, 23.943], [7.445, 4.365, 18.234], [8.937, 5.841, 23.502], [2.074, 4.082, 18.446], [5.37, 3.889, 16.599], [10.231, 4.088, 23.871], [8.82, 7.629, 20.162], [10.228, 0.591, 23.87], [4.976, 4.09, 23.896], [6.071, 7.595, 20.318], [4.933, 2.344, 21.939], [6.116, 0.626, 20.312], [8.808, 4.134, 19.771], [4.616, 9.352, 19.766], [3.579, 7.619, 19.892], [2.215, 2.335, 22.124], [7.376, 7.66, 18.786], [1.1, 7.588, 22.4], [8.936, 9.341, 23.503], [3.434, 9.145, 15.473], [7.459, 5.842, 22.123], [0.857, 5.875, 18.311], [8.295, 2.121, 18.326], [7.79, 7.591, 23.937], [6.345, 4.092, 22.421], [10.185, 9.341, 21.915], [9.079, 8.274, 16.081], [0.834, 0.569, 20.224], [8.778, 0.595, 20.229], [0.562, 8.116, 14.136], [2.565, 3.892, 13.86], [9.644, 0.682, 16.21], [7.414, 0.495, 18.863], [9.05, 2.368, 15.634], [8.281, 4.004, 10.023], [8.841, 2.141, 13.726], [8.567, 6.066, 18.22], [5.788, 0.999, 13.102], [6.129, 9.39, 18.4], [4.353, 0.49, 15.736], [7.038, 1.641, 15.654], [7.126, 8.086, 15.646], [10.322, 9.465, 15.328], [3.361, 5.763, 18.29], [5.356, 2.032, 16.238], [8.872, 0.599, 11.558], [3.086, 1.976, 12.197], [6.105, 6.021, 18.292], [3.288, 2.285, 18.12], [4.344, 5.804, 16.138], [5.813, 1.635, 18.081]]}, "structure_after_r2SCAN": {"cell_angstrom": [10.5, 10.5, 29.0], "elements": "O Si Si Si O O O Si O O O O O O O Si O O Si Si O O Si O O Si O O Si O Si O Si O Si O O O Si O O O O O Si Si O O O Si O O O O Si O O Si O O O O O Si O Si O Si Si Si O O O O Hf O O O Hf Hf O Hf O Hf Hf O O Hf O O O O Hf O O O O Hf Hf O O O Hf O O Hf O O O O Hf O Hf Hf O O Hf Hf Hf O O O O O O O O O Hf O O Hf Hf Hf Hf O O O O Hf O O O O O O O Ta Ta Hg O O Hg O O O Hg Ta O Ta O O O O Hg O", "tags": "0001010110010101001110110111000101111000000100001001010101111010110001011212121111122222121211121222222211212221121212112122121111212212112221111111111111111111111111", "positions_angstrom": [[7.743, 0.365, 5.391], [9.655, 6.299, 8.01], [7.18, 1.645, 6.266], [9.918, 7.481, 10.842], [1.966, 5.513, 5.593], [2.24, 3.524, 9.365], [10.245, 7.582, 7.225], [2.055, 9.054, 10.085], [2.15, -0.104, 10.928], [6.762, 8.245, 5.196], [7.498, 1.3, 7.844], [9.704, 9.84, 13.939], [8.402, 5.485, 7.359], [3.851, 8.935, 13.142], [0.429, 5.288, 7.931], [9.85, 0.663, 13.007], [3.124, 0.401, 6.617], [3.268, 7.054, 7.355], [1.098, 6.845, 13.397], [3.816, 3.234, 12.666], [4.801, 6.108, 9.532], [9.973, 4.476, 5.639], [5.344, 5.502, 10.968], [5.083, 6.774, 11.982], [5.882, 6.712, 7.184], [1.554, 4.168, 14.704], [6.931, 9.781, 12.569], [7.225, 10.151, 9.943], [1.796, 0.036, 7.487], [5.55, 1.588, 6.067], [4.544, 6.226, 7.942], [8.578, 8.281, 11.24], [3.195, 3.532, 8.034], [9.411, 6.535, 9.594], [1.838, 1.244, 11.699], [0.962, 0.948, 13.024], [0.817, 2.159, 10.873], [1.057, 1.199, 8.382], [6.973, 10.341, 8.393], [4.412, 6.795, 5.057], [4.245, 4.676, 7.56], [9.366, 8.758, 5.205], [4.045, 2.17, 8.142], [4.423, 4.279, 11.585], [7.913, 9.271, 5.786], [8.308, 4.665, 5.962], [7.144, 5.593, 5.158], [2.264, 9.379, 8.533], [0.35, 3.137, 15.07], [2.872, 6.86, 5.778], [5.365, 10.351, 8.035], [6.861, 4.985, 10.888], [7.734, 9.245, 7.434], [3.236, 8.108, 10.639], [6.051, 6.814, 5.572], [9.871, 3.123, 8.985], [7.751, 3.126, 5.936], [7.975, 9.767, 11.335], [5.504, 7.962, 15.142], [2.565, 6.687, 12.721], [10.472, 6.768, 12.191], [1.903, 3.441, 7.022], [0.821, 5.568, 14.338], [0.908, 4.65, 6.499], [0.584, 8.413, 10.261], [3.723, 7.671, 12.136], [0.64, 10.018, 6.516], [0.274, 8.526, 6.025], [4.538, 0.976, 7.184], [0.854, 2.559, 9.308], [1.712, 7.989, 5.387], [4.992, 2.639, 13.687], [1.054, 9.131, 17.568], [2.735, 5.824, 21.606], [10.509, 2.364, 19.28], [10.708, 2.328, 21.4], [1.377, 2.321, 17.801], [2.736, 9.324, 21.609], [5.074, 2.284, 19.308], [5.2, 5.793, 19.27], [3.763, 9.346, 17.617], [10.498, 5.846, 19.302], [3.984, 0.58, 19.4], [4.201, 9.323, 23.006], [6.866, 0.58, 21.904], [7.981, 2.331, 21.607], [5.453, 5.829, 21.422], [6.866, 7.578, 21.905], [2.962, 7.556, 15.931], [5.496, 0.577, 23.379], [2.558, 4.22, 15.937], [8.311, 4.08, 23.423], [10.514, 9.296, 19.336], [6.568, 4.058, 19.653], [1.332, 4.059, 19.732], [7.978, 9.329, 21.61], [2.082, 10.417, 15.816], [4.201, 2.322, 23.006], [9.458, 2.328, 22.987], [10.75, 7.578, 23.354], [8.31, 0.581, 23.422], [10.706, 5.827, 21.399], [4.2, 5.823, 23.004], [5.453, 9.328, 21.423], [1.355, 7.628, 19.726], [2.474, 0.482, 17.729], [3.053, 7.572, 23.423], [8.933, 9.5, 18.055], [3.053, 4.073, 23.422], [5.496, 7.574, 23.38], [1.621, 0.573, 21.887], [8.361, 3.963, 16.044], [2.655, 7.479, 17.879], [1.621, 4.073, 21.885], [4.026, 3.969, 19.394], [3.053, 0.573, 23.427], [7.905, 4.284, 17.97], [9.458, 5.827, 22.987], [2.555, 4.124, 17.895], [5.427, 3.972, 15.906], [10.751, 4.075, 23.355], [9.326, 7.603, 19.657], [10.748, 0.578, 23.355], [5.496, 4.077, 23.381], [6.61, 7.621, 19.759], [5.454, 2.33, 21.424], [6.599, 0.618, 19.806], [9.352, 4.061, 19.397], [5.103, 9.337, 19.243], [4.098, 7.588, 19.422], [2.736, 2.322, 21.609], [7.935, 7.644, 18.232], [1.62, 7.574, 21.885], [9.457, 9.327, 22.987], [3.716, 9.184, 15.116], [7.98, 5.828, 21.608], [1.343, 5.807, 17.835], [8.954, 2.172, 17.756], [8.311, 7.578, 23.421], [6.866, 4.079, 21.905], [10.706, 9.328, 21.4], [9.35, 8.183, 16.028], [1.325, 0.46, 19.579], [9.23, 0.689, 19.733], [1.108, 8.228, 14.28], [2.507, 3.777, 13.432], [9.948, 0.638, 16.084], [7.885, 0.588, 18.368], [9.152, 2.342, 15.494], [8.367, 3.98, 10.009], [9.016, 1.919, 13.612], [9.052, 5.969, 17.838], [5.913, 0.946, 12.986], [6.579, 9.513, 17.846], [4.74, 0.454, 15.34], [7.241, 1.591, 15.49], [7.49, 8.298, 15.191], [10.748, 9.471, 15.543], [3.879, 5.78, 17.737], [5.457, 2.129, 15.968], [9.201, 0.327, 11.554], [3.3, 1.893, 11.906], [6.597, 5.974, 17.793], [3.943, 2.106, 17.365], [5.15, 5.965, 15.51], [6.445, 2.106, 17.791]]}, "run_times": ["melt and quench of 2 cells with the learned potential PET-MAD, 64 runs (166 atoms): 2,967 to 5,848 s each on 4 vCPUs (AMD EPYC, Intel Xeon).", "r²SCAN relaxation, 120 runs (166 atoms): 178 to 1,209 s each on 16 vCPUs (AMD EPYC, Intel Xeon).", "HSE06 single point, 3 runs (166 atoms): 631 to 930 s each on 16 vCPUs (AMD EPYC, Intel Xeon)."]}